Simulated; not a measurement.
{"formula": "PrO", "space_group": "Fm-3m", "property": "surface energy and work function", "of": {"face": "(1 1 0)", "termination": "PrO, with PrO at 1.80 Å beneath it as cut"}, "method": {"name": "r²SCAN on a slab", "program": "our DFT code", "known_error": "In our r²SCAN tests, work functions were 0.2 eV too low on average and up to 0.7 (37 faces of 16 crystals), and five elements' mean surface energies within 21% of measurement; compounds' are untested."}, "notes": ["The surface stress is rough: in our test on one face of a metal, it went from 0.8 to 1.9 N/m with the mesh and the thickness.", "The cut breaks 21.9 Pr–O (2.54 Å) bonds per nm², for the two new faces together.", "The slab is bare and stoichiometric. A learned potential (PET-OMat) chose its cut and starting positions, from which r²SCAN relaxed it. A reconstruction may have been missed, and no other thickness was tried.", "The remaining notes are on the crystal's structure and ground state.", "Pr is calculated as trivalent, with its 4f electrons held in the core, so their moment and levels are left out. Its PAW file is pslibrary's, regenerated with an added f projector that was set by agreement with VASP."], "caution": "Some of these results are doubtful; see the notes after them.", "values": {"surface_energy_J_per_m2": 1.4, "work_function_eV": 3.01, "tensile_surface_stress_averaged_over_directions_N_per_m": 1.4, "outer_atoms_move_out_from_slab_middle_A": {"Pr": 0.08, "O": -0.22}}, "structure": {"cell": {"a": 5.088}, "sites": [["Pr", "4a", 0, 0, 0], ["O", "4b", 0.5, 0.5, 0.5]], "relaxed_in": "r²SCAN", "starting_structure": "a calculated one from the Materials Project", "slab": {"atoms": 18, "thickness_A": 16.2, "surface_cell": {"a": 3.6, "b": 5.09, "gamma": 90.0}}}, "ground_state": {"method": "r²SCAN", "program": "our DFT code", "energy_above_hull_meV_per_atom": 56, "magnetic_order_without_4f_moments": "none"}, "notes_on_the_results": {"notes": ["Those differ slightly, which adds to the error of any difference between the runs, and can by itself fail a check.", "Another cut of this face gives 1.23 J/m²."]}, "run_times": {"this_property": ["The learned potential PET-OMat, first guess at the structure, which DFT may not use (2 atoms): 7 s on 4 vCPUs (Intel Xeon).", "The learned potential PET-OMat, screening and relaxations of candidate slabs, 3 runs (at most 112 atoms): from 14 s (1 face) to 71 s (7 faces) on 16 vCPUs (AMD EPYC), summing to 1.7 min.", "Our DFT code, r²SCAN relaxation in a fixed cell, 5 runs (cell with vacuum): from 12 s (10 atoms, 121 k-points, 5 steps) to 2.0 min (36 atoms, 48 k-points, 7 steps) on 16 vCPUs (Intel Xeon), summing to 3.5 min.", "Our DFT code, r²SCAN single point (12 atoms, 256 k-points, cell with vacuum): 73 s on 4 vCPUs (Intel Xeon).", "Our DFT code, r²SCAN single point, 6 runs: from 21 s (2 atoms, 5,888 k-points) to 1.7 min (4 atoms, 3,312 k-points) on 4 vCPUs (Intel Xeon), summing to 5.4 min.", "Our DFT code, r²SCAN single point, 3 runs (cell with vacuum): from 22 s (18 atoms, 176 k-points) to 56 s (36 atoms, 88 k-points) on 16 vCPUs (Intel Xeon), summing to 1.9 min.", "Together these used 2.4 vCPU-hours.", "These runs were for 5 cuts of its faces together."]}}